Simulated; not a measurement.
{"material": "Si/Ge₀.₈₇₅Sn₀.₁₂₅ on Ge(001)", "family": "junctions of silicon, germanium and tin", "design": {"substrate": "Ge", "face": "001", "first": "Si", "second": "Ge0.875Sn0.125"}, "junction": "Si/Ge₀.₈₇₅Sn₀.₁₂₅ on Ge(001)", "substrate": "Ge", "face": "001", "method": "VASP 6.6.1, with our DFT code for larger cells. Each layer is strained to the substrate's lattice and relaxed in r²SCAN+rVV10. Its band edges are HSE06's, plus the shift that spin–orbit coupling gives the valence edge in r²SCAN. A superlattice of the two, relaxed in r²SCAN, lines them up. An alloy's conduction edge is the centre of its lowest unfolded valley. An alloy's valence edge comes from the centre of its cell's three top levels, split again by the standard three-band formula, with its parents' calculated splitting under this strain and the cell's own strength of spin–orbit coupling. For the second layer, our DFT code then relaxed the small cell and several random ones of 256 atoms in r²SCAN+rVV10, under the same strain, and calculated their levels in HSE06. The random cells' mean edges take the place of the small cell's. They are lined up with that cell by the mean potential at their atoms. The two programs' energies are matched at the small cell's highest filled and lowest empty levels, and our DFT code's unfolded weights are scaled to match VASP's in the small cell. The superlattice, the spin–orbit shift and the structures that are shown are the small cell's. In each random cell, the top levels that the strain leaves within 0.1 eV of the highest are averaged and split again, and a valley's centre leaves out levels over 1 eV above its median.", "check_against_measurements": {"summary": "Against 19 measured junctions on (001), the barrier for holes missed by 0.10 eV on average, which passed narrowly. Most were measured by only one laboratory each, 17 have pure silicon as one side, and only three differ in tin, by up to 10%. The four barriers for electrons all join silicon to alloys with at most 35% germanium, so those in germanium-rich or tin alloys are unchecked, as are junctions of germanium with its tin alloys, the (110) face and the gaps.", "properties": {"barrier for holes": {"bar": "met", "least_change_taken_as_resolved": "0.2 eV"}, "barrier for electrons": {"bar": "missed, with only four measured junctions against the six needed, though those were 0.05 eV off on average", "least_change_taken_as_resolved": "0.2 eV"}}}, "limits": "The atoms are at rest and the interfaces abrupt. Each layer is taken as coherent and uniform, whether or not it could be grown so. This method's gaps are mostly too small, by up to about 0.3 eV in cubic III–V compounds, 0.5 in cubic II–VI ones and 0.9 in ZnO, so it can close a narrow gap that is really open. The random cells' standard errors are only from the scatter between them, and their edges aren't known to have converged with their size. A widely spread valley's centre is only a rough stand-in for a band edge, since real states lie below it. It depends a little on how the two programs' energies are matched, and on how far up its levels are counted. Alloys of very unlike anions can have partly localised states above their valence edge. The check against measurements was made without the larger cells, so it doesn't test that step.", "definition": "A barrier is the step in energy that a carrier meets in passing from the first layer into the second, as the mean of the superlattice's two interfaces. For electrons it is the second layer's conduction edge less the first's, and for holes the first layer's valence edge less the second's.", "barriers_eV": {"HSE06": {"electrons": 0.742, "holes": -0.631}, "HSE06 with spin–orbit coupling": {"electrons": 0.742, "holes": -0.749}}, "alignment_as_calculated": "of type III (a broken gap), with electrons in the first layer and holes in the second, whose edges overlap by 0.28 eV", "first_layer": {"material": "Si", "cell": "four atoms", "unstrained_a_by_Vegards_law_A": 5.432, "mean_strain_in_plane_percent": 4.01, "strain_along_growth_axis_percent": -3.08, "mean_tensile_stress_in_plane_GPa": 6.6, "mean_bond_lengths_A": {"Si–Si": 2.392}, "band_gap_eV": {"HSE06": 0.469, "HSE06 with spin–orbit coupling": 0.469}, "HSE06_valleys_above_conduction_edge_eV": {"Δ": [0.65, 0.65, -0.0], "X": [0.78, 0.78, 0.22], "L": [1.11, 1.11, 1.11, 1.11], "Γ": [2.34]}, "r2SCAN_splitting_of_top_two_valence_bands_eV": 0.465, "structure_before_relaxing": {"cell_A": [[3.995, 0.0, 0.0], [0.0, 3.995, 0.0], [0.0, 0.0, 5.235]], "symbols": ["Si", "Si", "Si", "Si"], "positions_A": [[0.0, 0.0, 0.654], [1.998, 0.0, 1.963], [1.998, 1.998, 3.272], [0.0, 1.998, 4.58]]}, "structure_after_relaxing": {"cell_A": [[3.995, 0.0, 0.0], [0.0, 3.995, 0.0], [0.0, 0.0, 5.265]], "symbols": ["Si", "Si", "Si", "Si"], "positions_A": [[-0.0, 0.0, 0.658], [1.998, -0.0, 1.974], [1.998, 1.998, 3.29], [0.0, 1.998, 4.607]]}}, "second_layer": {"material": "Ge0.875Sn0.125", "cell": "one special quasirandom structure of 32 atoms, and 4 random cells of 256 for its edges", "unstrained_a_by_Vegards_law_A": 5.761, "mean_strain_in_plane_percent": -1.93, "strain_along_growth_axis_percent": 1.65, "mean_tensile_stress_in_plane_GPa": -2.8, "mean_bond_lengths_A": {"Ge–Ge": 2.447, "Ge–Sn": 2.571, "Sn–Sn": 2.697}, "band_gap_eV": {"HSE06": 0.58, "HSE06 with spin–orbit coupling": 0.461}, "standard_errors_of_the_random_cells_mean_eV": {"valence_edge": 0.002, "conduction_edge": 0.005, "gap": 0.006}, "HSE06_valleys_above_conduction_edge_eV": {"Γ": [0.0], "L": [0.01, 0.01, 0.01, 0.01], "Δ": [0.17, 0.17, 0.5], "X": [0.35, 0.35, 0.64]}, "splitting_of_top_two_valence_bands_from_its_parents_under_this_strain_eV": 0.136, "small_cells_own_highest_level_above_the_valence_edge_eV": 0.048, "structure_before_relaxing": {"cell_A": [[7.99, 0.0, 0.0], [0.0, 7.99, 0.0], [0.0, 0.0, 11.735]], "symbols": ["Ge", "Ge", "Ge", "Ge", "Ge", "Ge", "Ge", "Ge", "Ge", "Ge", "Ge", "Ge", "Ge", "Ge", "Ge", "Ge", "Ge", "Ge", "Ge", "Sn", "Ge", "Sn", "Ge", "Sn", "Ge", "Ge", "Ge", "Ge", "Ge", "Ge", "Sn", "Ge"], "positions_A": [[0.0, 0.0, 0.733], [1.998, 0.0, 2.2], [1.998, 1.998, 3.667], [0.0, 1.998, 5.134], [0.0, 0.0, 6.601], [1.998, 0.0, 8.068], [1.998, 1.998, 9.534], [0.0, 1.998, 11.001], [0.0, 3.995, 0.733], [1.998, 3.995, 2.2], [1.998, 5.993, 3.667], [0.0, 5.993, 5.134], [0.0, 3.995, 6.601], [1.998, 3.995, 8.068], [1.998, 5.993, 9.534], [0.0, 5.993, 11.001], [3.995, 0.0, 0.733], [5.993, 0.0, 2.2], [5.993, 1.998, 3.667], [3.995, 1.998, 5.134], [3.995, 0.0, 6.601], [5.993, 0.0, 8.068], [5.993, 1.998, 9.534], [3.995, 1.998, 11.001], [3.995, 3.995, 0.733], [5.993, 3.995, 2.2], [5.993, 5.993, 3.667], [3.995, 5.993, 5.134], [3.995, 3.995, 6.601], [5.993, 3.995, 8.068], [5.993, 5.993, 9.534], [3.995, 5.993, 11.001]]}, "structure_after_relaxing": {"cell_A": [[7.99, 0.0, 0.0], [0.0, 7.99, 0.0], [0.0, 0.0, 11.712]], "symbols": ["Ge", "Ge", "Ge", "Ge", "Ge", "Ge", "Ge", "Ge", "Ge", "Ge", "Ge", "Ge", "Ge", "Ge", "Ge", "Ge", "Ge", "Ge", "Ge", "Sn", "Ge", "Sn", "Ge", "Sn", "Ge", "Ge", "Ge", "Ge", "Ge", "Ge", "Sn", "Ge"], "positions_A": [[0.02, 0.006, 0.732], [1.967, -0.015, 2.223], [1.915, 2.012, 3.563], [0.033, 2.015, 5.069], [0.098, -0.003, 6.455], [1.953, -0.037, 8.044], [1.918, 1.993, 9.43], [0.024, 2.018, 10.984], [0.035, 3.998, 0.75], [1.966, 4.008, 2.219], [1.982, 5.972, 3.661], [0.018, 5.975, 5.095], [0.021, 4.0, 6.54], [1.968, 4.025, 8.056], [1.974, 5.991, 9.549], [0.099, 5.985, 11.084], [3.979, -0.062, 0.837], [6.026, -0.032, 2.197], [6.079, 1.995, 3.583], [3.969, 2.009, 5.083], [3.879, -0.085, 6.565], [6.019, 0.05, 7.967], [6.087, 2.092, 9.501], [3.985, 2.011, 10.991], [3.965, 4.057, 0.856], [6.026, 4.023, 2.197], [6.011, 5.99, 3.683], [3.978, 5.966, 5.108], [3.983, 4.06, 6.649], [6.031, 3.966, 7.98], [5.994, 5.922, 9.635], [3.88, 5.98, 11.099]]}}, "superlattice_before_relaxing": {"cell_A": [[7.99, 0.0, 0.0], [0.0, 7.99, 0.0], [0.0, 0.0, 33.361]], "symbols": ["Si", "Si", "Si", "Si", "Si", "Si", "Si", "Si", "Si", "Si", "Si", "Si", "Si", "Si", "Si", "Si", "Si", "Si", "Si", "Si", "Si", "Si", "Si", "Si", "Si", "Si", "Si", "Si", "Si", "Si", "Si", "Si", "Si", "Si", "Si", "Si", "Si", "Si", "Si", "Si", "Si", "Si", "Si", "Si", "Si", "Si", "Si", "Si", "Ge", "Ge", "Ge", "Ge", "Ge", "Ge", "Ge", "Ge", "Ge", "Ge", "Ge", "Ge", "Ge", "Ge", "Ge", "Ge", "Ge", "Ge", "Ge", "Sn", "Ge", "Sn", "Ge", "Sn", "Ge", "Ge", "Ge", "Ge", "Ge", "Ge", "Sn", "Ge", "Ge", "Ge", "Ge", "Ge", "Ge", "Ge", "Ge", "Ge", "Ge", "Ge", "Ge", "Sn", "Ge", "Ge", "Ge", "Ge"], "positions_A": [[7.99, 7.99, 0.658], [1.998, 7.99, 1.974], [1.998, 1.998, 3.29], [7.99, 1.998, 4.607], [7.99, 7.99, 5.923], [1.998, 7.99, 7.239], [1.998, 1.998, 8.555], [7.99, 1.998, 9.871], [7.99, 7.99, 11.187], [1.998, 7.99, 12.504], [1.998, 1.998, 13.82], [7.99, 1.998, 15.136], [7.99, 3.995, 0.658], [1.998, 3.995, 1.974], [1.998, 5.993, 3.29], [7.99, 5.993, 4.607], [7.99, 3.995, 5.923], [1.998, 3.995, 7.239], [1.998, 5.993, 8.555], [7.99, 5.993, 9.871], [7.99, 3.995, 11.187], [1.998, 3.995, 12.504], [1.998, 5.993, 13.82], [7.99, 5.993, 15.136], [3.995, 7.99, 0.658], [5.993, 7.99, 1.974], [5.993, 1.998, 3.29], [3.995, 1.998, 4.607], [3.995, 7.99, 5.923], [5.993, 7.99, 7.239], [5.993, 1.998, 8.555], [3.995, 1.998, 9.871], [3.995, 7.99, 11.187], [5.993, 7.99, 12.504], [5.993, 1.998, 13.82], [3.995, 1.998, 15.136], [3.995, 3.995, 0.658], [5.993, 3.995, 1.974], [5.993, 5.993, 3.29], [3.995, 5.993, 4.607], [3.995, 3.995, 5.923], [5.993, 3.995, 7.239], [5.993, 5.993, 8.555], [3.995, 5.993, 9.871], [3.995, 3.995, 11.187], [5.993, 3.995, 12.504], [5.993, 5.993, 13.82], [3.995, 5.993, 15.136], [0.02, 0.006, 16.526], [1.967, 7.975, 18.017], [1.915, 2.012, 19.357], [0.033, 2.015, 20.863], [0.098, 7.987, 22.249], [1.953, 7.953, 23.838], [1.918, 1.993, 25.224], [0.024, 2.018, 26.778], [0.035, 3.998, 16.544], [1.966, 4.008, 18.013], [1.982, 5.972, 19.455], [0.018, 5.975, 20.889], [0.021, 4.0, 22.334], [1.968, 4.025, 23.85], [1.974, 5.991, 25.343], [0.099, 5.985, 26.878], [3.979, 7.928, 16.631], [6.026, 7.958, 17.991], [6.079, 1.995, 19.377], [3.969, 2.009, 20.877], [3.879, 7.906, 22.359], [6.019, 0.05, 23.761], [6.087, 2.092, 25.295], [3.985, 2.011, 26.785], [3.965, 4.057, 16.65], [6.026, 4.023, 17.991], [6.011, 5.99, 19.477], [3.978, 5.966, 20.902], [3.983, 4.06, 22.443], [6.031, 3.966, 23.774], [5.994, 5.922, 25.429], [3.88, 5.98, 26.893], [0.02, 0.006, 28.238], [1.967, 7.975, 29.728], [1.915, 2.012, 31.069], [0.033, 2.015, 32.575], [0.035, 3.998, 28.255], [1.966, 4.008, 29.724], [1.982, 5.972, 31.167], [0.018, 5.975, 32.601], [3.979, 7.928, 28.342], [6.026, 7.958, 29.702], [6.079, 1.995, 31.089], [3.969, 2.009, 32.589], [3.965, 4.057, 28.361], [6.026, 4.023, 29.702], [6.011, 5.99, 31.188], [3.978, 5.966, 32.614]]}, "superlattice_after_relaxing": {"cell_A": [[7.99, 0.0, 0.0], [0.0, 7.99, 0.0], [0.0, 0.0, 33.361]], "symbols": ["Si", "Si", "Si", "Si", "Si", "Si", "Si", "Si", "Si", "Si", "Si", "Si", "Si", "Si", "Si", "Si", "Si", "Si", "Si", "Si", "Si", "Si", "Si", "Si", "Si", "Si", "Si", "Si", "Si", "Si", "Si", "Si", "Si", "Si", "Si", "Si", "Si", "Si", "Si", "Si", "Si", "Si", "Si", "Si", "Si", "Si", "Si", "Si", "Ge", "Ge", "Ge", "Ge", "Ge", "Ge", "Ge", "Ge", "Ge", "Ge", "Ge", "Ge", "Ge", "Ge", "Ge", "Ge", "Ge", "Ge", "Ge", "Sn", "Ge", "Sn", "Ge", "Sn", "Ge", "Ge", "Ge", "Ge", "Ge", "Ge", "Sn", "Ge", "Ge", "Ge", "Ge", "Ge", "Ge", "Ge", "Ge", "Ge", "Ge", "Ge", "Ge", "Sn", "Ge", "Ge", "Ge", "Ge"], "positions_A": [[7.98, 7.993, 0.639], [1.984, 7.975, 1.974], [2.001, 1.999, 3.279], [7.992, 1.998, 4.605], [7.993, 7.999, 5.943], [2.001, 7.993, 7.257], [2.001, 1.998, 8.576], [7.993, 1.997, 9.894], [7.994, 7.99, 11.213], [2.002, 7.991, 12.535], [2.0, 1.994, 13.866], [7.986, 1.991, 15.178], [7.983, 3.994, 0.631], [1.984, 4.012, 1.971], [1.974, 5.992, 3.311], [7.993, 5.992, 4.65], [7.993, 3.987, 5.944], [2.001, 3.991, 7.257], [1.999, 5.992, 8.573], [7.993, 5.991, 9.895], [7.993, 3.993, 11.216], [2.002, 3.991, 12.538], [2.007, 5.992, 13.851], [7.982, 5.995, 15.13], [4.004, 7.897, 0.705], [6.006, 7.971, 1.991], [5.99, 2.0, 3.285], [3.995, 1.998, 4.608], [3.995, 7.991, 5.931], [5.992, 7.993, 7.256], [5.992, 1.997, 8.577], [3.995, 1.997, 9.893], [3.994, 7.992, 11.209], [5.991, 7.993, 12.523], [5.994, 1.991, 13.854], [4.003, 1.991, 15.178], [4.001, 4.091, 0.697], [6.006, 4.016, 1.983], [6.017, 5.992, 3.324], [3.993, 5.992, 4.611], [3.995, 3.994, 5.932], [5.992, 3.991, 7.256], [5.994, 5.992, 8.574], [3.996, 5.991, 9.894], [3.996, 3.991, 11.213], [5.991, 3.99, 12.531], [5.986, 5.996, 13.834], [4.006, 5.995, 15.173], [-0.004, -0.031, 16.524], [1.985, 7.961, 17.958], [1.913, 2.023, 19.279], [0.052, 2.018, 20.829], [0.104, 7.98, 22.21], [1.949, 7.951, 23.818], [1.915, 1.993, 25.204], [0.028, 2.021, 26.767], [-0.017, 4.021, 16.504], [1.983, 4.021, 17.906], [2.01, 5.961, 19.398], [0.025, 5.97, 20.829], [0.026, 4.005, 22.302], [1.966, 4.027, 23.831], [1.973, 5.99, 25.328], [0.104, 5.981, 26.87], [4.004, 7.987, 16.555], [6.011, 7.97, 17.983], [6.082, 1.994, 19.375], [3.95, 2.012, 20.84], [3.871, 7.911, 22.332], [6.02, 0.051, 23.733], [6.088, 2.094, 25.279], [3.981, 2.015, 26.774], [4.013, 3.994, 16.536], [6.01, 4.007, 17.98], [5.985, 5.987, 19.446], [3.974, 5.962, 20.887], [3.979, 4.055, 22.423], [6.033, 3.968, 23.75], [5.991, 5.921, 25.419], [3.872, 5.976, 26.891], [0.023, 0.009, 28.224], [1.961, 7.987, 29.73], [1.907, 1.988, 31.133], [-0.021, 1.994, 32.607], [0.048, 3.996, 28.261], [1.959, 4.003, 29.779], [1.97, 6.006, 31.195], [-0.007, 5.998, 32.639], [3.972, 7.931, 28.336], [6.028, 7.958, 29.683], [6.08, 1.998, 31.056], [4.014, 1.995, 32.607], [3.947, 4.054, 28.373], [6.028, 4.03, 29.686], [6.02, 5.995, 31.17], [4.001, 5.999, 32.601]]}, "run_times": ["r²SCAN+rVV10 relaxation of the 32-atom cell in our DFT code (32 atoms): 19 s on 16 vCPUs (AMD EPYC).", "HSE06 levels of the 32-atom cell in our DFT code (32 atoms): 31 s on 16 vCPUs (Intel Xeon).", "r²SCAN+rVV10 relaxation of a random cell of 256 atoms in our DFT code, 4 runs (256 atoms): 279 to 317 s each on 32 vCPUs (AMD EPYC).", "HSE06 levels of a random cell of 256 atoms in our DFT code, 4 runs (256 atoms): 26 to 32 s each on one H200."]}